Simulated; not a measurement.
{"formula": "Ba2(TeO2)(TeO3)", "space_group": "Pm", "property": "orbital make-up of the electronic states", "method": {"name": "r²SCAN, with Löwdin's projections of the states", "program": "our DFT code", "known_error": "In our tests on 61 crystals, our DFT code and VASP agreed within 0.05 eV on a centre and 1 point on a share nine times in ten, but another choice of orbitals often changes a share by 10 to 60% of itself, and typically moves a centre by 0.1 eV, or by 0.3 for an early metal's d and 0.7 for a metal's p."}, "notes": ["Our DFT code projects the states on free atoms' orbitals, made orthogonal by Löwdin's method, and our own script averages over energy, so counts and shares are approximate.", "A shell's centre is the mean energy of the middle 80% of its filled states, over all its element's atoms, and its marks are the means around their 10% and 90% points. Its count includes its share of the bonds, so a formally empty shell has one too.", "What a shell has below the lowest energy that is counted, as in the 2s bands of N, O and F, is left out, so its count can be short.", "Energies are from the valence-band top, and states are counted down to −12 eV, or −17 for Ba 5p and Te 5s. A shell may have gaps between its marks, so its centre is a mean and needn't be a level. Weight in a distant band can pull a mark far out, and the centre too.", "The shares of the highest filled and the lowest empty state are means over any states that are degenerate with them. Those within 0.3 eV can differ, since a flatter band nearby can outweigh that state.", "The rest of the states lies in shells that aren't named, such as most elements' outer s, or in no orbital, as between the atoms. Most metals' empty p shells aren't projected on, so their neighbours' counts and shares take in part of that weight.", "The empty d shell of Ba is projected on for the shares, and not for the counts.", "The d shell of Ba is wide enough to take in part of the neighbours' states, so its weight in the filled states can be too high.", "These states are calculated without spin–orbit coupling, which would split Ba 5p and Te 5p."], "values": {"filled_shells": {"Ba 5p": {"electrons_per_atom": 5.9, "centre_eV": -12.67, "lower_mark_eV": -12.8, "upper_mark_eV": -11.9}, "Te 5s": {"electrons_per_atom": 1.4, "centre_eV": -10.37, "lower_mark_eV": -11.8, "upper_mark_eV": -4.0}, "Te 5p": {"electrons_per_atom": 2.6, "centre_eV": -4.55, "lower_mark_eV": -6.7, "upper_mark_eV": -0.6}, "O 2p": {"electrons_per_atom": 5.0, "centre_eV": -4.01, "lower_mark_eV": -6.4, "upper_mark_eV": -2.7}}, "shares_within_0.3_eV_of_the_valence_band_top_percent": {"Te 5p": 63, "O 2p": 28, "Ba 5d": 6, "the rest": 3}, "shares_within_0.3_eV_of_the_conduction_band_bottom_percent": {"Te 5p": 47, "O 2p": 32, "Ba 5d": 8, "the rest": 13}, "shares_of_the_highest_filled_state_percent": {"Te 5p": 60, "O 2p": 33, "Ba 5d": 3, "the rest": 4}, "shares_of_the_lowest_empty_state_percent": {"Te 5p": 46, "O 2p": 30, "Ba 5d": 10, "the rest": 13}}, "structure": {"cell": {"a": 4.557, "b": 5.973, "c": 7.169, "beta": 107.08}, "sites": [["Ba", "1a", 0, 0, 0], ["Ba", "1b", 0.3273, 0.5, 0.6427], ["Te", "1a", 0.7165, 0, 0.4633], ["Te", "1b", 0.604, 0.5, 0.1764], ["O", "1a", 0.2917, 0, 0.4289], ["O", "2c", 0.4915, 0.2592, 0.9894], ["O", "2c", 0.8311, 0.2358, 0.642]], "relaxed_in": "r²SCAN", "starting_structure": "a calculated one from the Alexandria database"}, "ground_state": {"method": "r²SCAN", "program": "our DFT code", "energy_above_hull_meV_per_atom": 83, "magnetic_order": "none"}, "notes_on_the_results": {"notes": ["The highest energy at which Ba 5p holds most of the states is −12.37 eV, and the next band begins 0.80 eV above that.", "The remaining notes are on the crystal's structure and ground state.", "The crystal's relaxation began in space group P1 with 9 atoms in the primitive cell, and ended within 0.03 Å of the higher symmetry of space group Pm.", "At its size, the gap in r²SCAN is typically 20 to 40% too narrow, by our tests, and can be under half the real one."]}, "run_times": {"this_property": ["Our DFT code, r²SCAN single point with density of states, 2 runs (9 atoms, 175 k-points, 1,040-point k-mesh for the density of states): 49 to 66 s each on 16 vCPUs (AMD EPYC).", "Of these, the runs added for the analysis of the shells (methods run: r²SCAN) used 18 vCPU-minutes.", "Of these, the runs added for the analysis of the band edges (methods run: r²SCAN) used 13 vCPU-minutes.", "A calculation may also rest on runs that weren't added for it."]}}